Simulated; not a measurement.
{"formula": "Zr2Fe3Ga", "space_group": "P6_3/mmc", "property": "orbital make-up of the electronic states", "method": {"name": "r²SCAN, with Löwdin's projections of the states", "program": "our DFT code", "known_error": "In our tests on 61 crystals, our DFT code and VASP agreed within 0.05 eV on a centre and 1 point on a share nine times in ten, but another choice of orbitals often changes a share by 10 to 60% of itself, and typically moves a centre by 0.1 eV, or by 0.3 for an early metal's d and 0.7 for a metal's p."}, "notes": ["Our DFT code projects the states on free atoms' orbitals, made orthogonal by Löwdin's method, and our own script averages over energy, so counts and shares are approximate.", "A shell's centre is the mean energy of the middle 80% of its filled states, over all its element's atoms, and its marks are the means around their 10% and 90% points. Its count includes its share of the bonds, so a formally empty shell has one too.", "Energies are from the Fermi level, and states are counted down to −12 eV, or −17 for Zr 4d, Ga 4s and Ga 4p. A shell may have gaps between its marks, so its centre is a mean and needn't be a level. Weight in a distant band can pull a mark far out, and the centre too.", "Densities of states are of both spins, and are converged to about 5%, except beside narrow peaks and in dips. Those at the Fermi level are averaged over about 0.1 eV, so beside a steep edge they take in its tail.", "The rest of the states lies in shells that aren't named, such as most elements' outer s, or in no orbital, as between the atoms. Most metals' empty p shells aren't projected on, so their neighbours' counts and shares take in part of that weight.", "The remaining notes are on the crystal's structure and ground state.", "r²SCAN puts the magnetic metals Cr, Fe and Co too low in energy beside many of their compounds, so one that has been made can seem unstable, most of all where that element is among its competing phases.", "r²SCAN can give a metal moments that are too large, or that the real one lacks, and can choose the wrong order."], "values": {"filled_shells": {"Zr 4d": {"electrons_per_atom": 3.2, "centre_eV": -2.07, "lower_mark_eV": -4.7, "upper_mark_eV": -0.5}, "Fe 3d": {"electrons_per_atom": 6.7, "centre_eV": -2.45, "lower_mark_eV": -4.0, "upper_mark_eV": -0.9}, "Ga 4s": {"electrons_per_atom": 1.2, "centre_eV": -7.25, "lower_mark_eV": -8.5, "upper_mark_eV": -2.8}, "Ga 4p": {"electrons_per_atom": 2.7, "centre_eV": -2.99, "lower_mark_eV": -5.3, "upper_mark_eV": -0.8}}, "states_at_the_fermi_level_per_eV_per_atom": 0.8, "mean_states_per_eV_per_atom_in_ranges_from_the_fermi_level": {"−1.5 to 0 eV": 1.05, "−0.3 to 0 eV": 0.56, "0 to 0.3 eV": 0.63, "0 to 1.5 eV": 0.9}, "shares_at_the_fermi_level_percent": {"Fe 3d": 40, "Zr 4d": 39, "Ga 4p": 5, "Ga 4s": 1, "the rest": 15}, "states_at_the_fermi_level_per_eV_per_atom_of_its_element": {"Zr 4d": 0.94, "Fe 3d": 0.64, "Ga 4s": 0.049, "Ga 4p": 0.26}}, "structure": {"cell": {"a": 5.046, "c": 8.258}, "sites": [["Zr", "4f", "1/3", "2/3", 0.0629], ["Fe", "6h", 0.8284, 0.6568, 0.25], ["Ga", "2a", 0, 0, 0]], "relaxed_in": "r²SCAN", "starting_structure": "a calculated one from the Materials Project"}, "ground_state": {"method": "r²SCAN", "program": "our DFT code", "energy_above_hull_meV_per_atom": 17, "magnetic_order": "antiferromagnetic"}, "notes_on_the_results": {"notes": ["Within 1.5 eV of the Fermi level the density of states, per eV and atom and averaged over about 0.1 eV, is highest (2.44) at −1.05 eV. It stays above half of that from −1.23 to −0.83 eV. Within 1.5 eV of the Fermi level it is lowest (0.27) at −0.30 eV."]}, "run_times": {"this_property": ["Our DFT code, r²SCAN single point with density of states (12 atoms, 320 k-points, 1,800-point k-mesh for the density of states, spin-polarised): 50 s on 16 vCPUs (AMD EPYC)."]}}